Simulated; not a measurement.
{"formula": "BaAl2Te4", "space_group": "Cccm", "property": "Seebeck coefficient against doping and temperature", "of": {"carriers": "holes"}, "method": {"name": "Boltzmann equation at a constant relaxation time, on r²SCAN's bands with spin–orbit coupling and without rVV10", "program": "The DFT code and BoltzTraP2 26.3.1", "known_error": "In our only tests with gaps over 1 eV in r²SCAN, on three oxides and TiCoSb, whose gaps reach 2.2 eV, it fell short of all 14 measured coefficients, typically by a third. Our checks add no k-points between the lines that a note describes, so a value can occasionally be off by several times what they show, above all where many bands cross near an edge, as in a supercell."}, "notes": ["Each mass is that of one parabolic band with as many holes and the same conductivity or Seebeck coefficient.", "The values without an axis are for grains of all orientations side by side.", "While one sign of carrier conducts, the coefficient depends on how the relaxation time changes with energy, and not on its length. The second set of values has scattering in proportion to the density of states, which in doped crystals missed measurements by more, nearly always falling short, and sometimes had the wrong sign.", "The highest power factor is sought among the dopings of 10¹⁷ to 10²¹ per cm³ that give the coefficient the carriers' own sign, and leave the Fermi level within 0.5 eV of the gap.", "Doping only moves the Fermi level in the static crystal's bands, which is crude at 10²¹ per cm³. Phonon drag and polarons are left out, and whether the crystal can be so doped or so heated isn't calculated.", "The remaining notes are on the crystal's structure and ground state.", "The gap in r²SCAN+rVV10 is typically 20 to 30% too narrow, by our tests.", "With spin–orbit coupling a gap in r²SCAN+rVV10 is usually too narrow, so it needn't be nearer the real one than the gap without."], "structure": {"cell": {"a": 6.72, "b": 12.098, "c": 12.134}, "sites": [["Ba", "4a", 0, 0, 0.25], ["Al", "8l", 0.0006, 0.255, 0], ["Te", "8k", 0.25, 0.25, 0.1672], ["Te", "8l", 0.2432, 0.9173, 0]], "relaxed_in": "r²SCAN+rVV10", "starting_structure": "a calculated one from the Alexandria database"}, "values": {"net_doping_per_cm3": [1e+18, 1e+19, 1e+20, 1e+21], "seebeck_coefficient_microvolt_per_K": {"300 K": [541, 345, 165, 48], "600 K": [636, 438, 245, 85], "900 K": [686, 487, 292, 111]}, "seebeck_coefficient_with_scattering_by_density_of_states_microvolt_per_K": {"300 K": [465, 274, 118, 23], "600 K": [574, 377, 190, 47], "900 K": [629, 431, 237, 67]}, "seebeck_coefficient_by_axis_microvolt_per_K": {"a": {"300 K": [533, 338, 164, 49], "600 K": [636, 438, 247, 87], "900 K": [687, 489, 294, 113]}, "b": {"300 K": [542, 346, 164, 47], "600 K": [636, 438, 245, 82], "900 K": [684, 486, 290, 107]}, "c": {"300 K": [553, 356, 167, 48], "600 K": [636, 438, 244, 85], "900 K": [685, 486, 290, 111]}}, "conductivity_over_relaxation_time_1e18_per_ohm_m_s": {"300 K": [0.03, 0.3, 2.9, 25], "600 K": [0.028, 0.28, 2.7, 24], "900 K": [0.025, 0.25, 2.5, 21]}, "conductivity_over_relaxation_time_by_axis_1e18_per_ohm_m_s": {"a": {"300 K": [0.039, 0.39, 3.6, 32], "600 K": [0.035, 0.35, 3.4, 30], "900 K": [0.032, 0.32, 3.1, 27]}, "b": {"300 K": [0.028, 0.28, 2.7, 23], "600 K": [0.026, 0.26, 2.5, 22], "900 K": [0.023, 0.23, 2.3, 19]}, "c": {"300 K": [0.024, 0.24, 2.4, 20], "600 K": [0.023, 0.23, 2.3, 19], "900 K": [0.021, 0.21, 2.0, 17]}}, "undoped_seebeck_coefficient_microvolt_per_K": {"900 K": -486}, "undoped_seebeck_coefficient_with_scattering_by_density_of_states_microvolt_per_K": {"900 K": -955}, "undoped_seebeck_coefficient_by_axis_microvolt_per_K": {"a": {"900 K": -415}, "b": {"900 K": -488}, "c": {"900 K": -569}}, "undoped_conductivity_over_relaxation_time_1e18_per_ohm_m_s": {"900 K": 0.0001}, "undoped_conductivity_over_relaxation_time_by_axis_1e18_per_ohm_m_s": {"a": {"900 K": 0.00012}, "b": {"900 K": 9.6e-05}, "c": {"900 K": 9.7e-05}}, "undoped_carriers_of_each_sign_per_cm3": {"900 K": 1000000000000000.0}, "fermi_level_below_the_valence_band_top_eV": {"300 K": [-0.09, -0.03, 0.05, 0.23], "600 K": [-0.25, -0.13, 0.0, 0.21], "900 K": [-0.43, -0.25, -0.06, 0.19]}, "conductivity_mass_in_electron_masses": {"300 K": [0.93, 0.93, 0.96, 1.1], "600 K": [1.0, 1.0, 1.0, 1.2], "900 K": [1.1, 1.1, 1.1, 1.3]}, "seebeck_mass_in_electron_masses": {"300 K": [1.4, 1.5, 1.5, 1.6], "600 K": [1.5, 1.5, 1.5, 1.5], "900 K": [1.5, 1.5, 1.5, 1.4]}, "highest_power_factor_over_relaxation_time_1e10_W_per_m_K2_s": {"300 K": 8.2, "600 K": 21, "900 K": 31}, "doping_at_that_power_factor_per_cm3": {"300 K": 2e+20, "600 K": 4e+20, "900 K": 5e+20}, "seebeck_coefficient_at_that_power_factor_microvolt_per_K": {"300 K": 136, "600 K": 147, "900 K": 168}, "gap_of_these_bands_eV": 1.75}, "ground_state": {"method": "r²SCAN+rVV10", "program": "dft", "energy_above_hull_meV_per_atom": 0, "magnetic_order": "none"}, "notes_on_the_results": {"notes": ["The bands have a gap of 1.75 eV, against a gap of 2.00 eV without spin–orbit coupling.", "The sums count the calculated bands' states within 1.2 eV of the band edges, with BoltzTraP2's limit on the Fermi function's argument (fd._FD_XMAX) set to 60. For the second set, our script finds the mean squared velocity at each energy in bins of 0.005 meV, on up to eight randomly shifted k-meshes.", "BoltzTraP2 interpolated the bands from 343 k-points that symmetry leaves distinct, and misses further points near the edges by about 1 meV. The crystal's lattice planes lie up to 12.1 Å apart, so each k-point near a band edge was put on a line of 12 across the zone, at right angles to those planes. As a check, the sums were repeated with lines of half as many, and with a Fourier series that is smoother from one line to the next, each time with other random shifts. That changes the given tables of Seebeck coefficients and conductivities by 1% or less, with a coefficient's size taken as at least 86 μV/K and at most 500.", "The undoped values hang on the gap, and the coefficient above all on the assumption that electrons and holes have the same relaxation time. At 900 K they hold only for a perfect crystal, since a real one's defects can outnumber so few carriers. At 300 and 600 K so few carriers cross the gap that they aren't given."]}, "run_times": {"this_property": ["r²SCAN single point, 2 runs (14 atoms): 11 s (24 k-points) and 20 s (108 k-points) on 4 vCPUs (AMD EPYC).", "r²SCAN single point with band energies (14 atoms, 24 k-points, bands at 42 k-points): 10 s on 16 vCPUs (AMD EPYC).", "r²SCAN single point with band energies (14 atoms, 24 k-points, bands at 13 k-points): 15 s on 4 vCPUs (AMD EPYC).", "r²SCAN+SOC single point with band energies, 3 runs (14 atoms, 24 k-points): from 45 s (bands at 26 k-points) to 1.8 min (bands at 102 k-points) on 16 vCPUs (Intel Xeon), summing to 3.8 min.", "r²SCAN+SOC single point with band energies (14 atoms, 24 k-points, bands at 193 k-points): 5.2 min on 16 vCPUs (Intel Xeon).", "BoltzTraP2, band interpolation and Boltzmann transport, 3 runs (14 atoms, 11 bands): from 7 s (265 irreducible k-points) to 12 s (343 irreducible k-points) on 4 vCPUs (AMD EPYC), summing to 30 s.", "Together these used 2.5 vCPU-hours."]}}